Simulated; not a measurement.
{"formula": "La8CoRh2", "space_group": "C2/m", "property": "magnetic moments under pressure", "method": {"name": "r²SCAN, from cells of slightly less and more volume with the shape and atoms relaxed, at 0 K", "program": "dft", "known_error": "In our tests of r²SCAN on three strongly magnetic metals, the net moment's fall with pressure was within 12% of the measured one in two of them, but three times too small in YFe₂, and in 29 crystals whose d ln m/d ln V was 1 or more, another meta-GGA found no magnetic order in half, and typically differed by a factor of two in the rest."}, "notes": ["The remaining notes are on the crystal's structure and ground state.", "r²SCAN puts the magnetic metals Cr, Fe and Co too low in energy beside many of their compounds, so one that has been made can seem unstable, most of all where that element is among its competing phases."], "caution": "The crystal's structure or ground state is in some doubt; see the notes after the results.", "structure": {"cell": {"a": 19.444, "b": 3.927, "c": 9.099, "beta": 93.54}, "sites": [["La", "4i", 0.0987, 0, 0.5453], ["La", "4i", 0.154, 0, 0.969], ["La", "4i", 0.2763, 0, 0.6644], ["La", "4i", 0.4901, 0, 0.8068], ["Co", "2a", 0, 0, 0], ["Rh", "4i", 0.3327, 0, 0.2675]], "relaxed_in": "r²SCAN", "starting_structure": "a calculated one from the Alexandria database"}, "values": {"log_moment_slope_with_log_volume": 4.27, "hydrostatic_bulk_modulus_GPa": 24.9}, "ground_state": {"method": "r²SCAN", "program": "dft", "energy_above_hull_meV_per_atom": 50, "magnetic_order": "ferromagnetic", "kind_of_order_is_decided_in_this_method": false}, "notes_on_the_results": {"notes": ["With 2% less and more volume (steps of 0.02 in ln V), and the shape and atoms relaxed, in the same magnetic order, the pressure changes by +0.51 and −0.48 GPa, which is a bulk modulus of 24.9 GPa. Each 1% of volume changes a by 0.37%, b by 0.13% and c by 0.49%, and the angles too.", "The integral of the spin density's size, which is 0.27 μB per atom, changes by −10.12% when squeezed and by +6.94% when stretched, so d ln m/d ln V is 4.27. The net moment changes by −0.041 and +0.036 μB per formula unit.", "The remaining notes are on the crystal's structure and ground state.", "The magnetic order is undecided, since the lowest states are too close to rank with confidence. DFT often gives a metal weak moments that the real one lacks, so this one's may not be real."]}, "run_times": {"this_property": ["r²SCAN relaxation in a fixed cell, 9 runs (11 atoms, 270 k-points, spin-polarised): from 4.2 min (3 steps) to 7.2 min (4 steps) on 16 vCPUs (Intel Xeon), summing to 55 min."]}}